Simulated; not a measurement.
{"formula": "Y2Pt6B", "space_group": "R-3m", "property": "electric field gradients and quadrupole couplings", "method": {"name": "r²SCAN", "program": "dft", "known_error": "These runs use's own PAW data, which differ from the ground state's."}, "notes": ["The gradients are for atoms at rest. Vzz is the tensor's principal value of largest size. A coupling is the size of eQVzz/h, for the isotope's tabulated quadrupole moment Q (Stone, IAEA, INDC(NDS)-0833, 2021).", "Spin–orbit coupling is left out, which can move the gradients at and beside Pt. In our tests it moved some heavy elements' by next to nothing, and Bi's in Bi₂Se₃ by over half.", "We haven't compared a gradient at Pt with measurement, so the known error doesn't cover it."], "caution": "Some of these results are doubtful; see the notes after them.", "structure": {"cell": {"a": 5.793, "c": 15.197}, "sites": [["Y", "6c", 0, 0, 0.2553], ["Pt", "18h", 0.165, 0.835, 0.5779], ["B", "3a", 0, 0, 0]], "relaxed_in": "r²SCAN", "starting_structure": "a calculated one from the Alexandria database"}, "values": {"sites": {"Y": {"Vzz_1e21_V_per_m2": 0.44, "asymmetry": 0.0}, "Pt": {"Vzz_1e21_V_per_m2": -12.9, "asymmetry": 0.58, "Vzz_axis": "at 22° to its shortest bond (to B)"}, "B": {"Vzz_1e21_V_per_m2": -0.3, "asymmetry": 0.0, "isotope": "11B", "quadrupole_coupling_size_MHz": 0.293, "highest_NQR_line_MHz": 0.147}}}, "ground_state": {"method": "r²SCAN", "program": "dft", "energy_above_hull_meV_per_atom": 0, "magnetic_order": "none"}, "notes_on_the_results": {"notes": ["By Löwdin's projections in the DFT code, Pt's d orbitals hold 9.00 electrons, and dxy + dx²−y² − (dxz + dyz)/2 − dz² is +0.16, with z along the axis of Vzz. These counts move charge from anions to cations, so they compare only between sites with like neighbours, and to about 0.03 electron. A positive imbalance makes Vzz more positive, but uneven p orbitals, which aren't counted, often outweigh it.", "The gradient at Pt is what is left of large parts that cancel.", "At Y and B, a coarser mesh of k-points may change the gradient by up to a quarter, or by 0.04 × 10²¹ V/m² where it is small."]}, "run_times": {"this_property": ["r²SCAN single point with electric field gradients (9 atoms, 14×14×14 k-mesh): 81 s on 4 vCPUs (Intel Xeon).", "r²SCAN single point with electric field gradients on a coarser k-mesh as a check (9 atoms, 11×11×11 k-mesh): 53 s on 4 vCPUs (Intel Xeon).", "r²SCAN single point (9 atoms, 9×9×9 k-mesh): 24 s on 4 vCPUs (AMD EPYC).", "Together these used 11 vCPU-minutes."]}}